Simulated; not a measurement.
{"formula": "ScHf2Al2", "space_group": "P4/mbm", "property": "relaxed structure and formation energy", "method": {"name": "r²SCAN", "program": "dft", "known_error": "On alloys and other crystals with few anions or none in our tests, it missed measured formation enthalpies by 0.05 eV per atom and volumes by 1.5% on average. Its competing phases and elements may have used any of our builds. Put on one zero, their energies agreed within 0.13 meV per atom in nine of ten, but about one magnetic run in fifty ended in another state."}, "notes": ["A learned potential took the relaxation's first steps, and DFT finished it. No distortion of lower symmetry was looked for, except any that an order of spins or orbitals brings, so the crystal may be unstable against one.", "The values with spin–orbit coupling rest on a further run, with no atom moved and the spins started along c. All the others leave it out.", "The hull is built from a list of measured and predicted phases of these elements, in the same method. Most of those were relaxed by a learned potential and then loosely by DFT, which in a few left the potential's cell as it was.", "In our tests the cohesive energies of 22 transition metals missed by 0.4 eV per atom on average, and a compound carries its elements' errors in proportion.", "The states at the Fermi level are averaged over about 0.1 eV.", "The formation energy is relative to hcp Sc (ferromagnetic in r²SCAN, unlike the real metal; the moments lower that metal by about 40 meV per Sc atom), hcp Hf and fcc Al.", "Our list of phases has no other structure of this formula, so none was compared."], "caution": "Some of these results are doubtful; see the notes after them.", "structure": {"cell": {"a": 7.681, "c": 3.407}, "sites": [["Sc", "2a", 0, 0, 0], ["Hf", "4h", 0.1757, 0.6757, 0.5], ["Al", "4g", 0.379, 0.879, 0]], "relaxed_in": "r²SCAN", "before_relaxation": {"source": "a calculated one from the Alexandria database", "space_group": "P4/mbm", "cell": {"a": 7.725, "c": 3.393}, "sites": [["Sc", "2a", 0, 0, 0], ["Hf", "4h", 0.1765, 0.6765, 0.5], ["Al", "4g", 0.3794, 0.8794, 0]]}}, "values": {"formation_energy_eV_per_atom": -0.34, "energy_above_hull_meV_per_atom": 85, "cohesive_energy_eV_per_atom": 5.13, "band_gap_eV": 0.0, "states_at_fermi_level_per_eV_per_atom": 0.88, "unenhanced_sommerfeld_coefficient_mJ_per_K2_per_mol_of_atoms": 2.07, "density_g_per_cm3": 7.53, "volume_Å3_per_atom": 20.1, "magnetic_order": "ferromagnetic", "kind_of_order_is_decided_in_this_method": false, "net_moment_μB_per_formula_unit": 0.45, "formation_energy_with_spin_orbit_eV_per_atom": -0.343, "band_gap_with_spin_orbit_eV": 0.0, "states_at_fermi_level_with_spin_orbit_per_eV_per_atom": 0.92, "dimensions_of_bonding": 3, "is_polar": false, "nearest_neighbours_Å": {"Al–Al": 2.63, "Hf–Al": 2.79, "Sc–Al": 3.06}, "neighbours": {"Sc": "4 Al at 3.06 Å, 8 Hf at 3.31 Å and 2 Sc at 3.41 Å", "Hf": "6 Al (2 at 2.79 and 4 at 2.88 Å), 4 Sc at 3.31 Å and 2 Hf at 3.41 Å", "Al": "1 Al at 2.63 Å, 6 Hf (2 at 2.79 and 4 at 2.88 Å) and 2 Sc at 3.06 Å"}, "lowest_mixture_of_other_formulas": [{"formula": "Hf4Al3", "space_group": "P6/mmm", "share_of_atoms": 0.7, "formation_energy_eV_per_atom": -0.446, "structure_is_from": "the Materials Project"}, {"formula": "Sc2Al", "space_group": "P6_3/mmc", "share_of_atoms": 0.3, "formation_energy_eV_per_atom": -0.376, "structure_is_from": "the Materials Project"}], "energy_above_that_mixture_meV_per_atom": 85}, "notes_on_the_results": {"notes": ["The magnetic order is undecided, since a rougher run with opposed spins, which are slight within the atomic spheres, ended near or below parallel spins and wasn't followed up. DFT often gives a metal weak moments that the real one lacks, so this one's may not be real."]}, "run_times": {"relaxation_and_ground_state": ["The learned potential PET-MAD, first guess at the structure, which DFT may not use (10 atoms): 11 s on 4 vCPUs (Intel Xeon).", "r²SCAN single point, 6 runs (10 atoms): from 12 s (160 k-points, light settings) to 30 s (160 k-points, spin-polarised, light settings) on 4 vCPUs, summing to 2.2 min.", "r²SCAN single point, 5 runs (spin-polarised): from 9 s to 22 s (both of those: 10 atoms, 160 k-points, light settings) on 16 vCPUs (AMD EPYC), summing to 73 s.", "r²SCAN relaxation, 3 runs (10 atoms): from 8 s (450 k-points, 4 steps) to 17 s (192 k-points, spin-polarised, 5 steps) on 16 vCPUs (AMD EPYC), summing to 41 s.", "r²SCAN single point with band energies (10 atoms, 450 k-points, bands at 129 k-points, spin-polarised): 24 s on 16 vCPUs (Intel Xeon).", "r²SCAN single point with density of states (10 atoms, 108 k-points, 864-point k-mesh for the density of states, spin-polarised): 10 s on 16 vCPUs (Intel Xeon).", "r²SCAN+SOC single point with density of states (10 atoms, 108 k-points, 864-point k-mesh for the density of states): 31 s on 16 vCPUs (AMD EPYC).", "Together these used 57 vCPU-minutes."]}}